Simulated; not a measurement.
{"subject": "Diffusion of one Al adatom on Au(111) under 1.5% of biaxial compression", "series": ["Adatoms on Au(111) under 1.5% of biaxial compression, in which the adatom changes", "Al adatoms on Au(111), under strain, in which the biaxial strain changes"], "substrate": "The cell has Au₆₄ and one adatom, in 11.42 × 11.42 Å at 60°, and is 22.6 Å high. It was cut from the fcc crystal (a = 4.101 Å in r²SCAN+rVV10), with close-packed rows along x, and its lowest 32 atoms are held. The clean slab was relaxed in each semilocal method, also from one random shake, which found nothing lower by over 0.02 eV. No other reconstruction was tried, whatever the real face does.", "method": {"r²SCAN+rVV10": "Plane-wave PAW in the DFT code, with a cutoff of 450 eV (the middle of a smooth one), 3 × 3 k-points centred on Γ, Gaussian smearing of 0.15 eV extrapolated to zero, and a dipole correction. Sites and saddles were run without spin, unless a test of each found a lower magnetic state. Each site and saddle is converged to 0.03 eV/Å on DFT's own forces, and each saddle's DFT curvature along its path is negative or nearly zero, unless a doubt says otherwise. Forces had an SCF tolerance of 1e-6 eV an atom, which is looser than the default. Each energy had the default, and the program's search for lower electronic states.", "PBEsol": "Converged in the same way at its own lattice constant (-0.4%), with a cutoff of 420 eV. Its points began at r²SCAN+rVV10's, and it had no search of its own for other sites or paths.", "RPBE": "Converged in the same way at its own lattice constant (+2.4%), with a cutoff of 420 eV. Its points began at r²SCAN+rVV10's, and it had no search of its own for other sites or paths.", "search": "The learned potential PET-MAD-S v1.6.0, corrected to this case's 22 r²SCAN+rVV10 points, proposed the structures. From 6 unlike places it found 2 sites and traced 2 paths between sites, and 4 exchanges with one surface atom, of which DFT followed the lowest if it came within about 0.6 eV of the hops. Every energy here is DFT's, but which sites a saddle joins, and the stability of each point in other directions, rest on that corrected potential.", "left_out": "The energies have no zero-point or thermal part, and no spin–orbit coupling. The cell is neutral, and the surface has no defects but those named."}, "known_errors": ["No measurement on a strained, capped, alloyed or partly covered metal was compared. Against 87 measured barriers on flat faces, mostly of metals, r²SCAN+rVV10's median error is 26% (0.08 eV), more often too high than too low, which misses our mark of 20%. Between cases that share an adatom or a substrate and differ by over 0.1 eV, it has the right order in 169 of 186 pairs, with a mean error of 47% of the mean difference. The measurements have errors too, and those of different laboratories sometimes differ severalfold. On the 67 that all three have, the median errors are 25% in r²SCAN+rVV10, 26% in PBEsol and 19% in RPBE.", "Against 26 measured adsorption energies of metal atoms, nearly all on metals, r²SCAN+rVV10's median error is 26% (0.53 eV; always guessing the measured median gives 15%), and it binds too strongly in 21. That misses our mark of 10%.", "A harder search from other starts, begun on another potential, was made for 24 random cases of this sort. It changed none of 31 barriers by over 0.03 eV, and 2 more had a value in only one of the searches. Rearranged structures are only met by chance, and it met one over 0.1 eV below the usual search's lowest in 1 of those cases. In one its lowest site was 1.6 eV (20%) higher.", "In 15 random cases on flat metals, two more layers with a finer k-mesh and more vacuum changed barriers by a mean of 0.01 eV (2% of their mean size) and at most 0.03 eV, and adsorption energies by a mean of 0.04 eV (1% or less of their mean size) and at most 0.14 eV. In 1 case the larger cell gave no barrier. In one more the two cells' lowest sites were unlike structures, 2.8 eV apart.", "In 11 random cases on flat metals, a wider cell changed barriers by a mean of 0.01 eV (3% of their mean size) and at most 0.07 eV, and adsorption energies by a mean of 0.04 eV (1% of their mean size) and at most 0.11 eV. In one more the two cells' lowest sites were unlike structures, 1.1 eV apart."], "meanings": "An adsorption energy is from the clean slab and the free atom, and is negative where the atom binds. A barrier for hopping is the highest saddle on the lowest route that was found from the adatom's lowest site to a copy of it, less that site's energy. A structure counts as rearranged, and not as a site, if an atom of the slab has left its place, or if the adatom lies over 2 Å below where it would touch the slab from above (by covalent radii). In an exchange the adatom takes a surface atom's place, and that atom becomes the adatom. Its barrier also counts from the lowest site.", "energies_eV": {"barrier for hopping, in the easiest direction": {"r²SCAN+rVV10": 0.109, "PBEsol": 0.113, "RPBE": 0.07}, "barrier for exchange with a surface atom": {"r²SCAN+rVV10": 0.252, "PBEsol": 0.367, "RPBE": 0.094}, "adsorption energy": {"r²SCAN+rVV10": -3.564, "PBEsol": -3.641, "RPBE": -2.882}}, "agreement_between_methods": ["The barrier for hopping spans 0.043 eV among these 3 methods, or 44% of their mean size.", "The adsorption energy spans 0.759 eV among these 3 methods, or 23% of their mean size.", "Of the easiest hop and exchange, the easiest hop is lower in r²SCAN+rVV10, PBEsol and RPBE.", "They agree on the sign of each energy that more than one of them gives."], "rates_per_second": {"about": "At 25, 100, 250 and 400 °C, for crossing one copy of that saddle from the site that its barrier counts from, by transition-state theory with no tunnelling or recrossing. Every method takes r²SCAN+rVV10's prefactors, which treat the adatom alone, on a held slab, as a quantum harmonic oscillator. The prefactors haven't been checked against measurements, and an error of 0.1 eV in a barrier changes a rate 49-fold at 25 °C and 5.6-fold at 400 °C.", "hopping, in the easiest direction": {"prefactor": "3.6e12, 3.6e12, 3.6e12, 3.6e12 (from vibrations of 5.0, 5.0 and 7.5 THz at the site, and 6.9 and 7.6 THz across the saddle)", "note": "The barrier is under 3 kT from 25 °C in RPBE, and from 250 °C in r²SCAN+rVV10 and PBEsol. The motion is then no longer by separate hops, and the rate is only a scale.", "r²SCAN+rVV10": "5.1e10, 1.2e11, 3.2e11, 5.5e11", "PBEsol": "4.4e10, 1.1e11, 2.9e11, 5.1e11", "RPBE": "2.3e11, 4.0e11, 7.6e11, 1.1e12", "fastest_over_slowest": "5.3, 3.8, 2.6, 2.1"}, "exchange with a surface atom": {"prefactor": "3.6e12, 3.6e12, 3.6e12, 3.6e12 (assumed to be that for hopping in the easiest direction, so these rates may be tenfold off or more)", "note": "The barrier is under 3 kT from 100 °C in RPBE. The motion is then no longer by separate hops, and the rate is only a scale.", "r²SCAN+rVV10": "2.0e8, 1.4e9, 1.3e10, 4.6e10", "PBEsol": "2.2e6, 3.9e7, 1.0e9, 6.4e9", "RPBE": "9.2e10, 1.9e11, 4.4e11, 7.1e11", "fastest_over_slowest": "4.1e4, 4.9e3, 4.3e2, 1.1e2"}}, "routes_in_r²SCAN+rVV10": {"barrier for hopping, in the easiest direction": "Routes of this height span the whole plane. On the corrected potential one of them has 2 moves, of 1.6 and 1.7 Å, and advances by (1.4, -2.5) Å.", "barrier for exchange with a surface atom": "On the corrected potential the Au atom that is pushed out ends 2.5 Å from where the adatom was."}, "sites_and_saddles_in_r²SCAN+rVV10": {"lowest site": {"place": "an fcc hollow (above no atom of the second layer)", "nearest_neighbours_A": "3 Au at 2.49", "height_over_the_clean_slab's_outermost_atom_A": 1.85, "most_displaced_atom_of_the_slab": "Au, by 0.11 Å", "adatom's_Bader_charge_e": 1.26, "adatom's_Hirshfeld_moment_muB": 0.0, "change_in_the_work_function_eV": -0.28, "atoms_around_the_adatom_A": "Al 0.00 0.00 0.00; Au 1.50 -0.87 -1.79; Au -1.50 -0.87 -1.79; Au 0.00 1.74 -1.79; Au 2.87 1.65 -1.81; Au -2.86 1.65 -1.82; Au 0.00 -3.31 -1.82"}, "saddle of the hop": {"energy_over_the_lowest_site_eV": 0.109, "place": "a bridge", "nearest_neighbours_A": "2 Au at 2.43, 1 Au at 2.82, 1 Au at 2.90", "height_over_the_clean_slab's_outermost_atom_A": 1.78, "most_displaced_atom_of_the_slab": "Au, by 0.23 Å", "adatom's_Bader_charge_e": 1.24, "adatom's_Hirshfeld_moment_muB": 0.0, "change_in_the_work_function_eV": -0.27, "adatom's_rough_share_of_the_motion_along_the_path": 0.94, "atoms_around_the_adatom_A": "Al 0.00 0.00 0.00; Au 1.63 0.05 -1.80; Au -1.63 0.05 -1.80; Au 0.00 -2.33 -1.58; Au 0.00 2.42 -1.60; Au 2.89 -2.46 -1.75; Au -2.89 -2.46 -1.75"}, "saddle of the exchange": {"energy_over_the_lowest_site_eV": 0.252, "nearest_neighbours_A": "1 Au at 2.36, 2 Au at 2.44", "height_over_the_clean_slab's_outermost_atom_A": 1.72, "most_displaced_atom_of_the_slab": "Au, by 1.23 Å, with its neighbours 1 Al at 2.36, 2 Au at 2.70, 1 Au at 2.95, 1 Au at 2.96 Å", "adatom's_Bader_charge_e": 1.54, "adatom's_Hirshfeld_moment_muB": 0.0, "change_in_the_work_function_eV": -0.26, "adatom's_rough_share_of_the_motion_along_the_path": 0.17, "atoms_around_the_adatom_A": "Al 0.00 0.00 0.00; Au -1.97 -1.14 -0.63; Au 1.50 -0.86 -1.73; Au 0.01 1.73 -1.73; Au -0.11 -3.20 -1.64; Au -2.83 1.51 -1.64; Au 2.87 1.66 -1.70"}, "end of the exchange": {"nearest_neighbours_A": "1 Au at 2.39, 1 Au at 2.57, 1 Au at 2.59, 1 Au at 2.65, 1 Au at 2.68, 1 Au at 2.75, 1 Au at 2.77", "height_over_the_clean_slab's_outermost_atom_A": -0.31, "most_displaced_atom_of_the_slab": "Au, by 1.99 Å, with its neighbours 1 Al at 2.39, 1 Au at 2.68, 1 Au at 2.81 Å", "place": "in the place of the atom that it pushed out", "adatom's_Bader_charge_e": 2.1, "adatom's_Hirshfeld_moment_muB": 0.0, "change_in_the_work_function_eV": -0.19, "atoms_around_the_adatom_A": "Al 0.00 0.00 0.00; Au -1.31 0.29 1.98; Au 2.54 0.07 0.37; Au 1.17 -0.79 -2.17; Au 1.12 -2.38 0.33; Au -0.29 1.68 -2.08; Au 1.09 2.50 0.34; Au -1.68 -0.76 -2.06; Au -1.71 -2.28 0.40; Au -1.77 2.55 0.37; Au -3.36 0.08 0.26; Au 2.59 1.70 -2.13; Au -0.28 -3.25 -2.12; Au -3.14 1.71 -2.13"}, "other site 1": {"energy_over_the_lowest_site_eV": 0.046, "place": "an hcp hollow (above an atom of the second layer)", "nearest_neighbours_A": "3 Au at 2.49", "height_over_the_clean_slab's_outermost_atom_A": 1.85, "most_displaced_atom_of_the_slab": "Au, by 0.12 Å", "adatom's_Bader_charge_e": 1.27, "adatom's_Hirshfeld_moment_muB": 0.0, "change_in_the_work_function_eV": -0.29, "atoms_around_the_adatom_A": "Al 0.00 0.00 0.00; Au 1.51 0.87 -1.78; Au -1.51 0.87 -1.78; Au 0.00 -1.74 -1.78; Au 0.00 3.30 -1.81; Au -2.86 -1.66 -1.81; Au 2.86 -1.66 -1.81"}}, "clean_surface": {"work_function_eV": {"r²SCAN+rVV10": 5.19, "PBEsol": 5.24, "RPBE": 4.95}, "top_layer's_d_band_centre_from_the_Fermi_level_eV": {"r²SCAN+rVV10": {"Au": -3.74}}}, "free_atom": {"moment_muB": {"r²SCAN+rVV10": 1.0, "PBEsol": 1.0, "RPBE": 1.0}}, "run_times": ["r²SCAN+rVV10 relaxation of a bulk metal in the DFT code (1 atoms): 8 s on 8 vCPUs (AMD EPYC).", "r²SCAN+rVV10 relaxation of a clean slab (64 atoms): 371 s on 16 vCPUs (AMD EPYC).", "search for sites and paths on the learned potential PET-MAD-S v1.6.0 (65 atoms): 129 s on 8 vCPUs (Intel Xeon).", "r²SCAN+rVV10 single points that steer the search in the DFT code, 4 runs (65 atoms): 12 to 18 s each on one H100.", "search for sites and paths on the learned potential PET-MAD-S v1.6.0, corrected to the DFT points so far, 2 runs (65 atoms): 187 to 359 s each on 8 vCPUs (AMD EPYC, Intel Xeon).", "r²SCAN+rVV10 points that settle a minimum, and its search for lower states, in the DFT code, 3 runs (65 atoms): 39 to 92 s each on one H100.", "r²SCAN+rVV10 points that settle a saddle, and its search for lower states, in the DFT code, 2 runs (65 atoms): 45 to 46 s each on one H100.", "r²SCAN+rVV10 single point of a clean slab, with the search for lower states, in the DFT code (64 atoms): 568 s on 16 vCPUs (Intel Xeon 6975P-C).", "r²SCAN+rVV10 states of a free atom in the DFT code (1 atoms): 222 s on 8 vCPUs (AMD EPYC).", "r²SCAN+rVV10 single points for the adatom's vibrations in the DFT code, 2 runs (65 atoms): 22 to 23 s each on one H100.", "PBEsol relaxation of a bulk metal in the DFT code (1 atoms): 7 s on 8 vCPUs (AMD EPYC).", "PBEsol relaxation of a clean slab, 2 runs (64 atoms): 19 to 300 s each on 16 vCPUs (AMD EPYC).", "PBEsol single point of a clean slab, with the search for lower states, in the DFT code (64 atoms): 300 s on 16 vCPUs (AMD EPYC).", "PBEsol states of a free atom in the DFT code (1 atoms): 65 s on 8 vCPUs (AMD EPYC).", "PBEsol points that settle a minimum, and its search for lower states, in the DFT code, 2 runs (65 atoms): 29 to 34 s each on one H100.", "PBEsol points that settle a saddle, and its search for lower states, in the DFT code, 2 runs (65 atoms): 33 to 34 s each on one H100.", "RPBE relaxation of a bulk metal in the DFT code (1 atoms): 7 s on 8 vCPUs (AMD EPYC).", "RPBE relaxation of a clean slab, 2 runs (64 atoms): 24 to 245 s each on 16 vCPUs (AMD EPYC).", "RPBE single point of a clean slab, with the search for lower states, in the DFT code (64 atoms): 828 s on 16 vCPUs (Intel Xeon).", "RPBE states of a free atom in the DFT code (1 atoms): 41 s on 8 vCPUs (AMD EPYC).", "RPBE points that settle a minimum, and its search for lower states, in the DFT code, 2 runs (65 atoms): 32 to 36 s each on one H100.", "RPBE points that settle a saddle, and its search for lower states, in the DFT code, 2 runs (65 atoms): 38 to 45 s each on one H100."]}